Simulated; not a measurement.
{"formula": "AgCdInS3", "space_group": "Cm", "property": "point defect", "of": {"defect": "interstitial H"}, "method": {"name": "r²SCAN+rVV10 supercell at one k-point, searched from several starting structures in PBEsol, corrected for its size, and set against HSE06's band edges", "program": "VASP 6.6.1, with our DFT code for the band edges and the permittivity, and pydefect 0.10.1 for the correction", "known_error": "Hydrogen's levels were 0.07 eV from measured ones on average in eight semiconductors; formation energies were 0.5 eV off for Schottky and Frenkel pairs, nearly all in halides, and a like calculation of neutral oxygen vacancies was 0.8 eV off."}, "notes": ["Charges from +1 to −1 were calculated, in a supercell of 48 atoms whose images lie 10.0 Å apart. There, at one mean-value k-point, away from Γ, VASP relaxed twelve defect structures with PBEsol, and then, with r²SCAN+rVV10, the best at each charge that the defect held. A relaxation stops, often at its first step in the second functional, once it is predicted to gain under 4 meV more in the first or 8 meV in the second, and that gain is counted. One that runs out of steps may have up to 50 meV left. The size correction (after Kumagai and Oba) uses a static permittivity of 9.2 to 10.3 by axis.", "H₂ is taken as no richer than at 1000 K and 1 bar, and all else is at 0 K. Steam and hydrogen's other gaseous compounds are counted only as solids at 0 K, so in a crystal that hydrogen reduces easily the true formation energy is higher.", "Only its likeliest places were calculated, so a lower one may have been missed. Only the nearest neighbours are listed, so longer bonds may be left out.", "The remaining notes are on the crystal's structure and ground state.", "r²SCAN+rVV10 puts Cu's and Ag's filled d levels too high, so such a compound's gap is typically 0.6 to 1.1 eV too narrow, and can close."], "structure": {"cell": {"a": 13.647, "b": 4.076, "c": 5.87, "beta": 115.59}, "sites": [["Ag", "2a", 0, 0, 0], ["Cd", "2a", 0.3358, 0, 0.3373], ["In", "2a", 0.6627, 0, 0.6511], ["S", "2a", 0.167, 0, 0.9073], ["S", "2a", 0.5004, 0, 0.2547], ["S", "2a", 0.829, 0, 0.5848]], "relaxed_in": "r²SCAN+rVV10", "starting_structure": "a calculated one, made by putting other elements into a structure from the Materials Project or the Crystallography Open Database and relaxing it with the learned potential PET-OMat"}, "values": {"host_band_gap_eV": 1.25, "stable_charges": [1, 0], "transition_levels": [{"charges": "+1/0", "above_valence_band_eV": 1.23, "below_conduction_band_eV": 0.02, "kind": "shallow donor"}], "formation_energy_with_fermi_level_at_valence_band_top_eV": {"+1": 0.34, "0": 1.57, "-1": 3.13}, "formation_energy_with_fermi_level_in_mid_gap_eV": 0.97, "growth_for_these_energies": {"favours_the_defect": "most", "chemical_potentials_from_elements_at_0_K_eV": {"H": -0.71}, "in_equilibrium_with": ["H₂ gas at 1000 K and 1 bar"]}}, "ground_state": {"method": "r²SCAN+rVV10", "program": "our DFT code", "energy_above_hull_meV_per_atom": 20, "magnetic_order": "none"}, "notes_on_the_results": {"notes": ["Aligned by the mean electrostatic potential, HSE06's valence-band top lies 0.46 eV below r²SCAN+rVV10's, and its conduction-band bottom 0.24 eV above r²SCAN+rVV10's, whose gap is 0.55 eV with the supercell's settings. Unless it is said below, a deep level stays put while those edges move, so its depth changes by that edge's shift.", "The level (+1/0) is shallow: no deeper state of its electron was found by a search that began in PBEsol, and a hydrogen-like model with a calculated band mass of 0.15 free-electron masses binds it by roughly 0.022 eV. No negative state was found to be stable in the gap (though the crossing (+1/−1) lies only 0.14 eV inside the conduction band).", "At a charge of +1, it has 1 S at 1.38 Å, and one Ag atom has moved 0.7 Å away from it.", "At a charge of −1 it or the atoms near it can rearrange, but the best such structure that was found misses being stable by 0.30 eV where it comes nearest: it has 2 In at 1.96 Å."]}, "run_times": {"this_property": ["Our DFT code, r²SCAN single point, 2 runs (6 atoms): 6 s (64 k-points) and 18 s (243 k-points) on 4 vCPUs (Intel Xeon).", "Our DFT code, r²SCAN single point with band energies, 2 runs (6 atoms, 144 k-points): 10 s (bands at 10 k-points) and 29 s (bands at 283 k-points) on 4 vCPUs (Intel Xeon).", "Our DFT code, HSE06 single point with band energies (6 atoms, 135 k-points, bands at 1 k-point): 2.4 min on 16 vCPUs (Intel Xeon).", "Our DFT code, r²SCAN single point with band energies (6 atoms, 135 k-points, bands at 4 k-points): 5 s on 4 vCPUs (Intel Xeon 6975P-C).", "Our DFT code, r²SCAN DFPT Γ-point phonons, permittivity and Born charges with their ground state (6 atoms, 243 k-points, further k-points of its own for the field's response): 7 s on one H100 GPU.", "pydefect, finite-size charge corrections, 13 runs: 2 to 3 s each on 4 vCPUs, summing to 31 s.", "Its runs, timed or not, include those on the perfect crystal, and any on an element, but not those behind its hull of competing phases."]}}